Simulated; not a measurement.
{"material": "amorphous Fe₇₃B₁₈Ni₉", "nominal_atomic_percent": {"B": 18.0, "Fe": 73.0, "Ni": 9.0}, "how_its_cells_were_made": "The learned potential PET-OMat-S 1.0 cooled 4 melts of about 100 atoms (starting temperature 2500 to 2800 K) at 69 to 77 K/ps, with its pressure corrected to DFT's, to 45% of their starting temperature, and then to 300 K in a few ps. VASP, in r²SCAN at one k-point, with collinear spin from a ferromagnetic start, then relaxed each glass's atoms and volume at 0 K. So fast a quench leaves more disorder than a real glass has, and the composition may really crystallise or unmix.", "cell": "Number 1 of 4. One cell's values scatter about the glass's.", "atoms_in_the_cell": {"B": 18, "Fe": 73, "Ni": 9}, "structure": {"method": "A learned potential's quench, relaxed in r²SCAN by VASP.", "cubic_cell_side_angstrom": 10.209, "positions_angstrom": {"B": [[4.07, 4.27, 5.71], [1.01, 0.67, 2.97], [3.8, 9.67, 3.97], [4.01, 2.27, 9.67], [3.59, 9.22, 8.99], [5.91, 7.19, 6.59], [9.94, 3.46, 5.46], [9.18, 6.01, 9.36], [9.01, 3.14, 8.6], [5.92, 4.75, 8.84], [8.57, 0.92, 0.95], [3.37, 4.01, 1.95], [6.18, 2.82, 3.6], [9.07, 6.97, 6.56], [9.03, 5.88, 3.58], [2.01, 7.1, 1.4], [6.52, 7.67, 1.75], [0.27, 3.45, 1.49]], "Fe": [[1.21, 8.91, 9.1], [7.81, 4.58, 9.71], [1.75, 6.71, 5.34], [2.92, 0.29, 2.22], [5.37, 0.79, 3.66], [0.96, 9.19, 4.17], [3.9, 4.41, 10.07], [0.63, 6.27, 7.85], [9.1, 10.15, 5.34], [5.27, 6.83, 3.33], [6.97, 3.14, 7.77], [6.03, 5.75, 0.48], [0.47, 8.55, 6.57], [2.36, 0.99, 4.56], [2.52, 0.11, 7.49], [5.0, 8.78, 7.56], [5.68, 4.72, 4.37], [7.81, 3.68, 2.51], [3.99, 2.87, 3.93], [7.72, 1.32, 9.18], [9.98, 5.54, 5.42], [0.62, 3.72, 7.33], [3.18, 2.43, 6.29], [6.87, 0.53, 6.57], [2.65, 0.63, 9.97], [0.79, 1.4, 6.37], [4.45, 0.48, 5.81], [7.59, 1.47, 4.28], [9.23, 10.15, 7.76], [7.65, 8.49, 6.5], [4.19, 6.5, 5.71], [5.96, 5.06, 6.67], [5.32, 8.55, 5.02], [2.13, 2.86, 0.5], [0.44, 1.25, 1.16], [0.78, 6.65, 3.08], [7.18, 9.54, 1.11], [2.96, 7.85, 3.25], [0.26, 7.11, 0.33], [3.92, 6.29, 1.38], [1.02, 9.04, 1.67], [5.99, 2.96, 10.09], [5.42, 4.21, 2.13], [0.28, 1.6, 8.96], [4.97, 8.99, 2.25], [8.8, 2.18, 6.7], [9.34, 9.5, 0.02], [5.71, 2.63, 5.74], [1.65, 5.03, 1.53], [7.39, 6.4, 5.25], [7.3, 5.99, 2.58], [8.95, 7.87, 2.24], [8.72, 4.99, 7.45], [4.54, 3.59, 7.89], [7.94, 3.93, 4.95], [5.04, 0.24, 0.16], [1.77, 3.88, 5.08], [9.16, 7.84, 8.42], [7.2, 9.13, 3.72], [5.0, 1.19, 8.11], [6.83, 1.59, 1.81], [7.09, 9.25, 8.83], [4.26, 2.14, 1.53], [3.18, 5.26, 3.68], [6.99, 6.66, 8.29], [9.16, 0.04, 2.74], [9.27, 7.79, 4.6], [1.83, 2.72, 2.82], [9.98, 1.9, 4.11], [0.34, 4.4, 9.62], [9.29, 5.32, 1.38], [4.59, 6.38, 8.51], [2.72, 7.65, 7.61]], "Ni": [[2.4, 2.59, 8.42], [2.36, 6.33, 9.61], [10.16, 4.2, 3.41], [2.7, 5.01, 7.22], [8.88, 2.81, 0.52], [3.16, 8.52, 0.59], [5.45, 8.03, 10.12], [7.9, 7.27, 0.24], [2.91, 8.83, 5.59]]}}, "density": {"method": "The volume that VASP's r²SCAN gave after the learned potential's quench.", "known_error": "Against 31 measured amorphous metals it was 3% high on average, and its root-mean-square error in a change was 9%.", "g_per_cm3": 7.49}}